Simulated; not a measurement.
{"formula": "ZnIn2Sn", "space_group": "P4/mmm", "property": "Mössbauer parameters", "of": {"nucleus": "119Sn"}, "method": {"name": "r²SCAN", "program": "dft", "known_error": "In our tests its isomer shifts missed 27 measured ones by 0.12 mm/s on average, and its splittings were typically a quarter off, and too large for tin(II)."}, "notes": ["The parameters are for atoms at rest. Velocities are for the γ ray of 23.87 keV. The splitting has the sign of eQVzz, for the excited level's tabulated quadrupole moment Q of −132 mb (Stone, IAEA, INDC(NDS)-0833, 2021).", "The isomer shift is against CaSnO₃ or SnO₂, from the density at the nucleus by a straight line that is fitted to the measured shifts of 27 sites. How well it ranks similar crystals hasn't been tested.", "Spin–orbit coupling is left out, which can move the gradients at and beside In and Sn. In our tests it moved some heavy elements' by next to nothing, and Bi's in Bi₂Se₃ by over half.", "The remaining notes are on the crystal's structure and ground state.", "r²SCAN puts grey tin, the reference for Sn, about 0.1 eV per atom too far below white tin, the metal (against the real difference in Mehl et al., arXiv:2010.07168). So a metal's formation energy can be about 0.1 eV too high for each Sn atom, as our fit to measured intermetallics also finds, with a wide scatter. That changes its energy above the hull only where elemental Sn is a competing phase."], "structure": {"cell": {"a": 3.288, "c": 8.725}, "sites": [["Zn", "1a", 0, 0, 0], ["In", "2h", 0.5, 0.5, 0.2171], ["Sn", "1b", 0, 0, 0.5]], "relaxed_in": "r²SCAN", "starting_structure": "a calculated one from the Alexandria database"}, "values": {"sites": {"Sn": {"isomer_shift_mm_per_s": 2.89, "quadrupole_splitting_mm_per_s": -0.13, "Vzz_1e21_V_per_m2": 1.59, "asymmetry": 0, "Vzz_axis": "along c"}}}, "ground_state": {"method": "r²SCAN", "program": "dft", "energy_above_hull_meV_per_atom": 141, "magnetic_order": "none"}, "notes_on_the_results": {"notes": ["By Löwdin's projections, Sn's valence shell holds 1.63 s and 2.24 p electrons, of which the p orbital along the axis of Vzz holds 0.73 electrons, and the two across it 0.76 each on average. These counts move charge from anions to cations, so they compare only between sites with like neighbours, and to about 0.03 electron. In our tests an imbalance of under 0.2 electron followed the gradient poorly. In a few test crystals an s electron was worth about +3.6 mm/s of shift, and a p electron −0.4."]}, "run_times": {"this_property": ["r²SCAN single point with electric field gradients (4 atoms, 10,368 k-points): 17 s on 16 vCPUs (AMD EPYC).", "r²SCAN single point with electric field gradients (4 atoms, 4,332 k-points): 22 s on 4 vCPUs (AMD EPYC).", "r²SCAN single point (4 atoms, 2,250 k-points): 16 s on 4 vCPUs (AMD EPYC).", "Together these used 7.1 vCPU-minutes."]}}